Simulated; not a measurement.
{"formula": "BaAu2O4", "space_group": "I4_1/a", "property": "point defect", "of": {"defect": "La on Ba's site"}, "method": {"name": "DD-RSH-CAM supercell at one k-point, with the atoms held where r²SCAN left them after a search in PBEsol, and corrected for its size", "program": "VASP 6.6.1, with our DFT code for the band gap and the permittivities, and pydefect 0.10.1 for the correction", "known_error": "Seventeen donors' levels were 0.19 eV from measured ones on average, but the six deeper than 0.1 eV were 0.4 off and the worst 1.7."}, "notes": ["Charges from +1 to −1 were calculated, in a supercell of 70 atoms whose images lie 10.3 Å apart. There, at one mean-value k-point, away from Γ, VASP relaxed ten defect structures with PBEsol, and then, with r²SCAN, the best at each charge that the defect held. A relaxation stops, often at its first step in the second functional, once it is predicted to gain under 4 meV more in the first or 8 meV in the second, and that gain is counted. One that runs out of steps may have up to 50 meV left. The size correction (after Kumagai and Oba) uses a static permittivity of 9.5 to 11.4 by axis.", "Only the nearest neighbours are listed, so longer bonds may be left out.", "The remaining notes are on the crystal's structure and ground state.", "In our tests on compounds of Rh, Ir, Pd, Pt or Au with oxygen or a halogen, the gap in r²SCAN was typically 30 to 50% narrower than HSE06's, which may itself be too wide."], "caution": "Some of these results are doubtful; see the notes after them.", "structure": {"origin_choice": 2, "cell": {"a": 6.472, "c": 10.27}, "sites": [["Ba", "4a", 0, 0.25, 0.125], ["Au", "8d", 0, 0, 0.5], ["O", "16f", 0.1491, 0.0153, 0.3291]], "relaxed_in": "r²SCAN", "starting_structure": "a measured one from the Crystallography Open Database"}, "values": {"host_band_gap_eV": 4.07, "stable_charges": [1, 0], "further_charges_may_be_stable": true, "transition_levels": [{"charges": "+1/0", "above_valence_band_eV": 3.09, "below_conduction_band_eV": 0.98}]}, "ground_state": {"method": "r²SCAN", "program": "our DFT code", "energy_above_hull_meV_per_atom": 0, "magnetic_order": "none"}, "notes_on_the_results": {"notes": ["VASP then ran DD-RSH-CAM on two of the defect's structures and on the perfect cell, with the atoms held. Those are the states that were stable in r²SCAN or might become so, with any other spin that lay lowest in PBEsol but that neither of the two could hold, and the hybrid hasn't tested any other charge. The valence-band top is the perfect cell's highest level, moved by r²SCAN's step from its k-point to the true top, and the gap of 4.1 eV is DD-RSH-CAM's by our DFT code. These values leave out spin–orbit coupling, which narrows the ground state's gap by 0.09 eV. DD-RSH-CAM's share of exact exchange falls from 100% at short range to 17% at long range, which is the inverse of the crystal's electronic permittivity, and is half way between at 0.4 Å. Where a band edge is made of d levels whose shell isn't full, DD-RSH-CAM's gap can be far too wide: by 1 to 3 eV in the monoxides from MnO to NiO (Liu et al., 2020, J. Phys.: Condens. Matter 32, 015502). In our tests it is 0.7 eV too wide in TiO₂, whose shell is empty, and in LiCoO₂, whose cobalt has no moment, it is 6.5 eV where HSE06 gives 4.2.", "As the Fermi level rises through the gap, the defect's charge goes from +1 to 0. (+1/0) lies 3.09 eV above the valence-band top and 0.98 eV below the conduction-band bottom. No negative state was found to be stable in the gap (but no starting structure put a second electron into the first one's distortion).", "Counting from the valence-band top, the study from r²SCAN's energies, in HSE06's gap of 3.1 eV, has (+1/0) at 2.36 eV. That puts (+1/0) 0.74 eV below HSE06's conduction-band bottom. That study's energy at a charge of 0 isn't plain r²SCAN's, whose self-interaction tends to spread a carrier. The trapped electron's energy is taken from its orbital, as calculated in the same structure without that carrier. Not all of that study's levels are settled.", "At a charge of +1, it has 8 O at 2.55 to 2.61 Å, where Ba had 8 O at 2.77 Å. At a charge of 0, with one unpaired electron and 48% of the atoms' spin on one Au, it has 8 O at 2.46 to 2.66 Å, where Ba had 8 O at 2.77 Å.", "With self-interaction taken out, the study in r²SCAN traps an electron 0.74 eV from the conduction-band bottom, at a charge of 0. Methods can differ by half an eV or more on such a carrier, even on one structure.", "Where La has a partly filled d or f shell, its levels are less sure, since its structures and spins come from semilocal functionals, and a hybrid too can misplace such a shell. At a charge of −1 the extra electrons spread widely from each of the search's usual starting structures that settled in PBEsol, whose conduction band lies too low. A DX centre isn't ruled out."]}, "run_times": {"this_property": ["Our DFT code, r²SCAN DFPT permittivity and Born charges with their ground state (14 atoms, 75 k-points, further k-points of its own for the field's response): 25 s on 4 vCPUs (Intel Xeon 6975P-C).", "Our DFT code, RPA@r²SCAN dielectric matrix at one q-point with its ground state (14 atoms, 4 k-points, 897 empty bands, 150 eV screening cutoff): 21 s on 16 vCPUs (Intel Xeon).", "Our DFT code, DD-RSH-CAM single point (14 atoms, 4×4×4 k-mesh): 48 s on 16 vCPUs (Intel Xeon).", "Our DFT code, DD-RSH-CAM's screened stand-in single point with band energies, 2 runs (14 atoms, 4×4×4 k-mesh): 68 s (bands at 1 k-point) and 1.8 min (bands at 2 k-points) on 16 vCPUs (Intel Xeon).", "Our DFT code, r²SCAN single point (14 atoms, 4×4×4 k-mesh): 10 s on 4 vCPUs (AMD EPYC).", "Our DFT code, HSE06 single point with band energies (14 atoms, 4×4×4 k-mesh, bands at 2 k-points): 59 s on 16 vCPUs (AMD EPYC).", "Our DFT code, r²SCAN single point with band energies (14 atoms, 5×5×5 k-mesh, bands at 4 k-points): 13 s on 4 vCPUs (AMD EPYC).", "Our DFT code, r²SCAN DFPT Γ-point phonons, permittivity and Born charges with their ground state (14 atoms, 75 k-points, further k-points of its own for the field's response): 1.7 min on 4 vCPUs (Intel Xeon Platinum 8375C).", "pydefect, finite-size charge corrections, 18 runs: 2 to 3 s each on 4 vCPUs (AMD EPYC), summing to 42 s.", "Its runs, timed or not, include those on the perfect crystal, and the semilocal search for the defect's structures."]}}